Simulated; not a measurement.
{"material": "amorphous SiO₂/largely crystalline HfO₂ with an oxide layer of 50% Al and 50% Eu", "family": "dipole layers between amorphous silica and largely crystalline hafnia", "design": {"dopant": "Eu", "codopant": "Al", "share": 50}, "added_cations_1e14_per_cm2": {"Al": 3.63, "Eu": 3.63}, "method": "Learned potentials made this structure. NEP89 quenched the two films, and PET-MAD relaxed them, and then, with every mass set to 25 u, melted the middle of the stack at 5000 K, held it at 3200 K for 4.5 ps, cooled it to 1400 K in 9 ps and then to 100 K, and relaxed it. r²SCAN in VASP at 420 eV (PAW, Γ point, dipole correction) then relaxed it for up to 12 steps, towards 0.12 eV/Å. Atoms tagged 0 stayed where the potentials put them, and those tagged 2 moved as one body. A threshold shift is the vacuum step of a blank, which is the same stack with a layer of HfO₂, less this stack's. The learned potential is poor for open 4f shells, so it melted Y in place of Eu, and only the DFT relaxation tells the two apart. There Eu is trivalent, with its 4f electrons held in the core, so their levels are left out of the gap. Our DFT code has no PAW file of Eu, Gd or Yb with 4f in the core, so VASP calculated these cells. The undoped ones are our DFT code's.", "check_against_measurements": "This method missed its check: for six elements, differences between mean shifts were 0.32 V off, where 0.25 was allowed and predicting no change gives 0.44. That supports a large change's direction, and not its size. The other quantities are unchecked. Measured with Al alone, in other stacks: +40 mV for each 10¹⁴/cm² (Suarez-Segovia et al., IEEE Electron Device Letters), and +0.12 V for 0.56 nm of its oxide (Zheng et al., IEEE Transactions on Electron Devices, 2022). No measured shift was compared for Eu.", "limits": "There is no silicon channel, gate metal or fixed charge, and the layer was put at the interface by hand. The potentials have no explicit long-range electrostatics. PET-MAD's energies favour large dipoles more than r²SCAN's do, so it probably exaggerates differences between layers. The slab's free faces can set its gap. The melt's height is fixed by an assumed volume for each oxide, which the added thickness mostly repeats.", "note": "This is one small glass. Its step scatters from glass to glass by 0.6 to 1.2 V, depending on the layer, so only the mean of many is a prediction. A state's shares are of its weight inside VASP's PAW spheres, and another division would give other shares.", "zero_of_the_shifts": "The blank only adds HfO₂ to HfO₂, which should shift nothing, yet its vacuum step lies 0.26 ± 0.05 V from that of the stack with no layer, for an unknown cause. So the zero of these shifts is unsure by about that much, and those from the blank were mostly more negative than the measured ones. This layer's mean shift is negative from the blank and positive from the stack with no layer, so the calculation doesn't show which way it moves a threshold.", "threshold_shift_of_all_cells_V": {"mean": -0.202, "standard_error": 0.072, "cells": 128, "mean_from_the_stack_with_no_layer": 0.062}, "r2SCAN": {"vacuum_step_hafnia_less_silica_eV": -1.135, "slab_gap_eV": 4.231, "highest_filled_state_shares": {"O": 0.94, "Si": 0.0, "Hf": 0.06, "Eu": 0.0, "Al": 0.0}, "lowest_empty_state_shares": {"O": 0.13, "Si": 0.0, "Hf": 0.87, "Eu": 0.0, "Al": 0.0}, "threshold_shift_V": 0.109, "largest_force_left_eV_per_angstrom": 0.307, "dopants": {"Al": {"effective_coordination_number": 4.17, "oxygen_bond_angstrom": 1.781, "share_of_its_oxygens_on_Si": 0.33, "share_of_its_oxygens_on_Hf": 0.6}, "Eu": {"effective_coordination_number": 5.67, "oxygen_bond_angstrom": 2.352, "share_of_its_oxygens_on_Si": 0.57, "share_of_its_oxygens_on_Hf": 0.48}}, "Si_O_Si_bridges": 41, "oxygens_on_one_Si": 13, "O_O_bonds": 0}, "structure_from_the_learned_potentials": {"cell_angstrom": [10.5, 10.5, 29.0], "elements": "O Si O Si O O O O O O Si O Si O O O O Si O Si O O O Si O O Si O O O O Si Si Si O O Si O Si O O O O O O O Si Si Si O Si O Si Si O Si O O O O Si O Si Si O O O O O O Si O O Hf O O O O O O O Hf O O Hf O O Hf Hf Hf Hf O O O O O Hf O O O O O Hf O Hf Hf Hf O Hf O Hf Hf O O O Hf O Hf Hf O O O O Hf O O O O O O Hf O O Hf O O Hf O O Hf Hf O O O O Eu Al O O O O O Al Al O O Eu Al Eu Eu O O O O", "tags": "10001100010110110101101110011001111100011100111000100111100001000000010011211212221112221112221121211221212112211211211221221222211222112112221111111111111111111111", "positions_angstrom": [[1.109, 3.751, 10.074], [8.499, 0.38, 6.569], [6.005, 5.307, 8.161], [9.253, 5.872, 7.104], [6.188, 2.125, 12.265], [6.892, 3.511, 10.058], [2.183, 1.842, 8.35], [8.112, 10.235, 8.012], [0.698, 2.908, 6.429], [6.234, 8.905, 9.291], [9.8, 2.844, 7.276], [9.198, 8.179, 10.66], [1.044, 2.19, 9.45], [5.594, 0.103, 7.542], [2.637, 5.797, 11.173], [10.182, 10.332, 11.54], [1.512, 9.627, 8.018], [6.076, 7.917, 10.55], [10.091, 1.973, 8.613], [8.715, 6.812, 9.966], [4.416, 4.327, 9.927], [7.318, 10.379, 5.557], [6.58, 0.934, 9.917], [4.41, 5.479, 11.072], [6.08, 8.725, 11.908], [7.854, 5.862, 6.271], [1.434, 7.113, 6.254], [3.392, 0.817, 12.778], [2.599, 8.348, 10.018], [1.994, 0.681, 5.989], [9.397, 4.352, 7.642], [10.061, 8.808, 11.855], [2.127, 1.614, 12.246], [1.7, 4.378, 11.442], [9.363, 5.56, 10.794], [9.239, 6.392, 13.443], [5.011, 2.874, 6.354], [5.503, 6.865, 6.054], [4.252, 7.87, 6.061], [7.051, 3.656, 14.866], [0.877, 7.752, 11.912], [1.557, 1.346, 10.73], [9.069, 6.907, 8.367], [4.816, 9.271, 5.346], [7.158, 6.718, 10.327], [4.721, 6.952, 10.497], [9.501, 5.229, 12.374], [2.5, 8.381, 8.41], [2.096, 2.129, 6.745], [8.59, 2.023, 6.546], [2.433, 7.577, 11.415], [5.71, 4.23, 5.773], [5.738, 3.947, 9.037], [8.551, 3.219, 14.352], [8.734, 3.925, 12.889], [7.094, 2.116, 10.929], [0.636, 4.949, 12.521], [1.685, 7.072, 7.874], [0.053, 6.23, 6.136], [9.991, 10.393, 6.263], [1.025, 9.971, 6.488], [4.898, 5.034, 12.484], [6.66, 10.376, 8.724], [6.28, 5.552, 6.56], [3.852, 8.416, 7.528], [5.303, 1.534, 5.472], [3.381, 3.003, 6.32], [5.571, 2.79, 7.898], [1.128, 8.597, 5.66], [0.78, 1.533, 13.172], [5.718, 0.02, 5.919], [2.946, 6.941, 5.569], [0.965, 0.15, 20.036], [8.412, 7.911, 14.758], [6.361, 9.303, 21.835], [2.662, 4.409, 17.709], [10.234, 0.206, 17.603], [6.358, 4.056, 21.836], [8.152, 10.403, 19.885], [8.111, 3.73, 23.647], [8.11, 8.982, 23.648], [4.608, 5.171, 22.13], [1.791, 5.416, 15.534], [0.392, 2.781, 18.599], [9.792, 1.061, 19.334], [9.859, 9.304, 21.831], [1.117, 1.288, 23.594], [8.109, 10.419, 22.121], [2.807, 3.577, 19.507], [2.677, 10.213, 19.176], [0.707, 3.919, 16.628], [9.862, 1.33, 21.64], [4.611, 1.288, 23.594], [2.857, 4.057, 21.837], [4.092, 9.005, 15.318], [3.2, 1.744, 18.781], [4.611, 10.418, 22.122], [4.572, 9.983, 19.916], [1.108, 3.728, 23.654], [2.609, 3.254, 12.207], [3.226, 10.322, 17.252], [6.36, 6.58, 21.645], [2.859, 7.834, 23.226], [7.979, 5.181, 19.948], [2.859, 2.581, 23.222], [6.413, 9.725, 19.178], [9.86, 2.584, 23.222], [4.787, 1.923, 15.466], [10.321, 8.632, 17.27], [1.105, 8.981, 23.648], [1.11, 5.169, 22.129], [9.862, 4.232, 19.574], [9.917, 7.094, 15.918], [2.862, 1.334, 21.634], [8.493, 2.671, 19.629], [5.598, 8.162, 16.386], [4.605, 3.728, 23.65], [6.533, 3.415, 19.513], [4.65, 1.236, 17.211], [9.863, 4.053, 21.835], [8.103, 1.291, 23.592], [1.22, 4.785, 20.074], [1.116, 6.541, 23.598], [1.108, 10.42, 22.121], [4.645, 4.194, 19.93], [2.864, 6.584, 21.642], [2.858, 9.309, 21.84], [9.859, 6.58, 21.644], [8.111, 6.54, 23.6], [9.662, 5.135, 17.85], [7.95, 6.344, 18.222], [6.358, 1.331, 21.636], [4.611, 8.978, 23.648], [6.361, 7.832, 23.226], [6.428, 7.84, 18.443], [7.108, 6.494, 16.207], [9.86, 7.836, 23.224], [6.029, 1.722, 18.635], [3.762, 7.169, 16.876], [6.358, 2.583, 23.22], [8.112, 5.17, 22.127], [4.61, 6.538, 23.604], [6.514, 8.553, 14.662], [1.292, 8.935, 15.547], [4.738, 4.854, 15.616], [0.124, 0.611, 15.315], [3.337, 5.488, 16.448], [3.235, 7.973, 12.716], [9.156, 7.813, 18.598], [5.891, 10.025, 17.246], [6.69, 4.468, 17.8], [9.6, 3.76, 15.439], [9.655, 1.255, 12.391], [2.768, 8.742, 16.537], [8.886, 1.62, 14.051], [8.959, 9.433, 15.895], [0.892, 7.028, 14.313], [6.406, 4.786, 16.081], [4.707, 9.541, 13.31], [4.966, 3.163, 13.661], [9.656, 8.825, 13.438], [1.302, 2.233, 15.995], [1.746, 8.637, 18.146], [8.658, 1.948, 11.202]]}, "structure_after_r2SCAN": {"cell_angstrom": [10.5, 10.5, 29.0], "elements": "O Si O Si O O O O O O Si O Si O O O O Si O Si O O O Si O O Si O O O O Si Si Si O O Si O Si O O O O O O O Si Si Si O Si O Si Si O Si O O O O Si O Si Si O O O O O O Si O O Hf O O O O O O O Hf O O Hf O O Hf Hf Hf Hf O O O O O Hf O O O O O Hf O Hf Hf Hf O Hf O Hf Hf O O O Hf O Hf Hf O O O O Hf O O O O O O Hf O O Hf O O Hf O O Hf Hf O O O O Eu Al O O O O O Al Al O O Eu Al Eu Eu O O O O", "tags": "10001100010110110101101110011001111100011100111000100111100001000000010011211212221112221112221121211221212112211211211221221222211222112112221111111111111111111111", "positions_angstrom": [[1.132, 3.786, 10.004], [8.499, 0.38, 6.569], [6.005, 5.307, 8.161], [9.253, 5.872, 7.104], [6.234, 2.033, 12.214], [6.894, 3.526, 10.059], [2.183, 1.842, 8.35], [8.112, 10.235, 8.012], [0.698, 2.908, 6.429], [6.207, 8.93, 9.333], [9.8, 2.844, 7.276], [9.192, 8.066, 10.693], [1.036, 2.21, 9.426], [5.594, 0.103, 7.542], [2.659, 5.796, 11.209], [10.232, 10.225, 11.502], [1.512, 9.627, 8.018], [6.069, 7.936, 10.595], [10.091, 1.973, 8.613], [8.67, 6.746, 9.95], [4.416, 4.347, 9.917], [7.318, 10.379, 5.557], [6.566, 0.968, 9.863], [4.427, 5.457, 11.114], [6.15, 8.726, 11.961], [7.854, 5.862, 6.271], [1.434, 7.113, 6.254], [3.375, 0.948, 12.773], [2.632, 8.354, 10.004], [1.994, 0.681, 5.989], [9.397, 4.352, 7.642], [10.103, 8.704, 11.837], [2.07, 1.66, 12.214], [1.682, 4.41, 11.387], [9.236, 5.42, 10.726], [9.116, 6.291, 13.335], [5.011, 2.874, 6.354], [5.503, 6.865, 6.054], [4.252, 7.87, 6.061], [7.014, 3.392, 14.799], [0.917, 7.669, 11.851], [1.526, 1.362, 10.703], [9.069, 6.907, 8.367], [4.816, 9.271, 5.346], [7.109, 6.715, 10.294], [4.709, 6.963, 10.595], [9.406, 5.102, 12.305], [2.5, 8.381, 8.41], [2.096, 2.129, 6.745], [8.59, 2.023, 6.546], [2.504, 7.603, 11.417], [5.71, 4.23, 5.773], [5.738, 3.947, 9.037], [8.492, 2.936, 14.276], [8.74, 3.777, 12.89], [7.123, 2.108, 10.878], [0.559, 4.917, 12.434], [1.685, 7.072, 7.874], [0.053, 6.23, 6.136], [9.991, 10.393, 6.263], [1.025, 9.971, 6.488], [4.915, 4.932, 12.499], [6.66, 10.376, 8.724], [6.28, 5.552, 6.56], [3.852, 8.416, 7.528], [5.303, 1.534, 5.472], [3.381, 3.003, 6.32], [5.571, 2.79, 7.898], [1.128, 8.597, 5.66], [0.703, 1.563, 13.086], [5.718, 0.02, 5.919], [2.946, 6.941, 5.569], [0.951, 0.018, 19.853], [8.351, 7.798, 14.656], [6.349, 9.212, 21.612], [2.628, 4.099, 17.602], [10.202, -0.004, 17.484], [6.346, 3.966, 21.614], [8.079, 10.203, 19.715], [8.099, 3.64, 23.424], [8.099, 8.891, 23.425], [4.597, 5.08, 21.907], [1.739, 5.127, 15.453], [0.349, 2.527, 18.427], [9.735, 0.864, 19.168], [9.848, 9.214, 21.609], [1.105, 1.197, 23.372], [8.097, 10.328, 21.899], [2.829, 3.297, 19.395], [2.695, 10.013, 19.076], [0.758, 3.557, 16.526], [9.851, 1.239, 21.418], [4.599, 1.197, 23.371], [2.845, 3.967, 21.614], [4.076, 8.7, 15.294], [3.22, 1.48, 18.62], [4.599, 10.327, 21.9], [4.628, 9.77, 19.762], [1.096, 3.637, 23.432], [2.558, 3.285, 12.174], [3.297, 9.983, 17.205], [6.348, 6.49, 21.422], [2.847, 7.743, 23.004], [8.03, 5.038, 19.73], [2.847, 2.49, 22.999], [6.455, 9.132, 19.212], [9.848, 2.493, 23.0], [4.9, 1.207, 15.153], [10.286, 8.45, 17.201], [1.094, 8.89, 23.426], [1.098, 5.078, 21.906], [9.852, 4.0, 19.396], [9.75, 6.891, 15.884], [2.85, 1.244, 21.412], [8.442, 2.486, 19.426], [5.561, 7.902, 16.33], [4.594, 3.638, 23.428], [6.529, 3.316, 19.306], [4.737, 0.865, 17.024], [9.851, 3.962, 21.613], [8.091, 1.2, 23.369], [1.212, 4.518, 19.892], [1.104, 6.45, 23.376], [1.097, 10.33, 21.899], [4.622, 4.032, 19.756], [2.852, 6.493, 21.42], [2.846, 9.218, 21.617], [9.848, 6.489, 21.422], [8.1, 6.449, 23.377], [9.734, 4.902, 17.672], [8.054, 6.092, 17.907], [6.346, 1.24, 21.413], [4.599, 8.887, 23.425], [6.349, 7.741, 23.004], [6.366, 7.378, 18.299], [7.03, 6.284, 15.942], [9.848, 7.746, 23.001], [5.944, 1.86, 18.217], [3.706, 6.859, 16.814], [6.346, 2.492, 22.997], [8.1, 5.079, 21.904], [4.598, 6.447, 23.381], [6.52, 8.529, 14.715], [1.264, 8.653, 15.521], [4.656, 4.47, 15.554], [0.057, 0.397, 15.177], [3.282, 5.2, 16.374], [3.259, 8.067, 12.71], [9.009, 7.702, 18.473], [5.95, 9.699, 17.339], [6.743, 4.386, 17.619], [9.598, 3.26, 15.403], [9.636, 1.157, 12.261], [2.736, 8.442, 16.509], [8.763, 1.361, 13.853], [8.962, 9.263, 15.804], [0.841, 6.813, 14.261], [6.35, 4.578, 15.919], [4.791, 9.649, 13.446], [4.829, 2.906, 13.585], [9.71, 8.704, 13.422], [1.459, 1.93, 15.877], [1.683, 8.42, 18.095], [8.7, 1.92, 11.068]]}, "run_times": ["melt and quench of 2 cells with the learned potential PET-MAD, 64 runs (164 atoms): 2,429 to 6,359 s each on 4 vCPUs (AMD EPYC, Intel Xeon).", "r²SCAN relaxation in VASP, 128 runs (164 atoms): 1,006 to 4,947 s each on 16 vCPUs (AMD EPYC, Intel Xeon).", "HSE06 single point in VASP, 4 runs (164 atoms): 1,212 to 1,855 s each on 16 vCPUs (AMD EPYC)."]}